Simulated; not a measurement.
{"conductor": "TaN (WC type)", "space_group": "P-6m2 (187)", "shape": "a free-standing wire along [0001]", "atoms_in_the_bare_cut's_repeat": "Ta19N19", "nominal_diameter_nm_at_r²SCAN's_lattice": 1.34, "series": ["The wires of TaN (WC type) along [0001]", "Conductors' bare wires of about 1.25 nm in diameter"], "about": "The ballistic conductance counts the channels that are open along the current, with the atoms at rest. It's the most that this perfect periodic structure could pass, with ideal contacts, and isn't a resistivity: a real line conducts far less once it's longer than a mean free path, and roughness can scatter its surface's states most.", "method": "Plane-wave PAW DFT in VASP, in r²SCAN, PBEsol and RPBE, at 450 eV, with the datasets N and Ta_pv, about 11 Å of vacuum and no dipole correction. The structure is r²SCAN's, and in PBEsol and RPBE it's scaled evenly to that method's own bulk volume, without being relaxed again. The self-consistent run, which gives the work function, has a Gaussian smearing of 0.06 eV, and k-points that span 60 Å or more. In its fixed potential we took the bands and their slopes at 78 k-points in r²SCAN, on a mesh that is 3 times as fine near the Fermi level. Our own script then continued each level linearly across its cell of that mesh, found the chemical potential at 300 K, and averaged the number of open channels over the electrons' energies. The bulk's values are calculated likewise, along the same direction. The nominal diameter and cross-section are those of a cylinder that holds the conductor's atoms at the bulk's mean volume for an atom. The excess energy is at 0 K, over as much of the bulk crystal as its atoms make. 1 fΩ m² is 10⁻¹⁵ Ω m², and one quantum is 77.5 µS.", "structure_found_by": "Of the round cuts of about this diameter through the crystal, we took the one that breaks the fewest bonds for its girth and keeps near the formula, by a count of bonds and not by DFT. It keeps r²SCAN's bulk lattice along its axis, in the shortest repeat. PBEsol relaxed all its atoms, both as cut and from a shaken start with no symmetry. The shaken one ended no lower, to within 11 meV, so r²SCAN then relaxed the other. Longer repeats and other packings weren't searched, so it needn't be the lowest form, and a real wire might reconstruct or break up. r²SCAN's relaxation has 0.1 eV of smearing, and k-points that span 40 Å or more. With those it also tried a start with parallel moments and one with mixed signs. The cell is 0.425 eV lower with moments, so it was relaxed again with them, and the other methods start from those. Each method's final run also started from larger moments, whose state is taken, with no further relaxation, if it's over 3 meV lower. Another magnetic order may be lower still.", "tests": "Our sums gave free electrons' exact conductance within 1% in one, two and three dimensions, but they can miscount at a node or a small gap, usually upwards, unless the mesh there is very fine. Several metals' bulk conductances are within about 1% of those that a second code, our DFT code, gave by another method, and CoSi's and CuAl2's within 3%. A finer mesh moved most tested bulks' by at most about 1%. In six wires, of Cu, Ru, Mo, NiAl, CoSi and NbAs, a cutoff of 600 eV, 5 Å more vacuum or denser k-points in the self-consistent run moved r²SCAN's conductance by at most 1.3%, its excess energy by 0.2% and its work function by 0.09 eV (2%). Two other settings matter more. ", "lab_check": "The conductance hasn't been checked against measurements. The work functions missed our check, on 24 clean faces of ten elements, in films of 1.5 nm or more, against Derry, Kern and Worth's recommended values (as arXiv:1902.07811 quotes them). On average r²SCAN's were 0.28 eV (5.9%) off, PBEsol's 0.20 eV (4.2%) and RPBE's 0.41 eV (8.7%), mostly too low, where our mark was 5%. Their changes between faces were 38 to 43% off, against a mark of 35%, though about 89% had the right sign.", "doubts": ["Some of these results are doubtful; see the notes after them."], "results": {"r²SCAN": {"ballistic_conductance_along": {"[0001]": {"in_quanta_of_2e2_over_h": 5.01, "per_area_of_the_cross_section_per_fOhm_m2": 0.274, "the_bulk's_per_fOhm_m2": 0.0236, "over_the_bulk's": 11.6, "quanta_with_the_chemical_potential_shifted_by_eV": {"-0.2": 4.8, "-0.1": 4.67, "+0.1": 5.91, "+0.2": 6.29}, "percent_in_the_up_spin": 52, "conductivity_over_the_bulk's_if_all_states_had_one_lifetime": 11.5}}, "the_bulk's_density_of_states": 0.0277, "work_function_eV": 4.65, "excess_energy_eV_per_atom": 0.644, "excess_energy_per_nominal_surface_J_m2": 3.22, "moments_in_the_atoms'_spheres_muB": {"least": -0.49, "most": 0.58, "sum": 0.29}}, "PBEsol": {"lengths_scaled_by": 0.9952, "ballistic_conductance_along": {"[0001]": {"in_quanta_of_2e2_over_h": 9.15, "per_area_of_the_cross_section_per_fOhm_m2": 0.504, "the_bulk's_per_fOhm_m2": 0.032, "over_the_bulk's": 15.8, "quanta_with_the_chemical_potential_shifted_by_eV": {"-0.2": 9.4, "-0.1": 9.27, "+0.1": 10.8, "+0.2": 12.1}, "percent_in_the_up_spin": 48, "conductivity_over_the_bulk's_if_all_states_had_one_lifetime": 12.3}}, "density_of_states_at_the_chemical_potential_per_eV_and_atom_of_the_conductor": 0.419, "the_bulk's_density_of_states": 0.0345, "work_function_eV": 4.84, "excess_energy_eV_per_atom": 0.663, "excess_energy_per_nominal_surface_J_m2": 3.34, "moments_in_the_atoms'_spheres_muB": {"least": -0.23, "most": 0.32, "sum": 0.16}}, "RPBE": {"lengths_scaled_by": 1.0087, "ballistic_conductance_along": {"[0001]": {"in_quanta_of_2e2_over_h": 7.46, "per_area_of_the_cross_section_per_fOhm_m2": 0.4, "the_bulk's_per_fOhm_m2": 0.028, "over_the_bulk's": 14.3, "quanta_with_the_chemical_potential_shifted_by_eV": {"-0.2": 6.86, "-0.1": 5.89, "+0.1": 8.75, "+0.2": 9.02}, "percent_in_the_up_spin": 49, "conductivity_over_the_bulk's_if_all_states_had_one_lifetime": 11.7}}, "density_of_states_at_the_chemical_potential_per_eV_and_atom_of_the_conductor": 0.375, "the_bulk's_density_of_states": 0.034, "work_function_eV": 4.53, "excess_energy_eV_per_atom": 0.552, "excess_energy_per_nominal_surface_J_m2": 2.71, "moments_in_the_atoms'_spheres_muB": {"least": -0.42, "most": 0.5, "sum": 0.17}}, "PBEsol+SOC": {"no_result": "It's magnetic in PBEsol, and we added spin–orbit coupling only where there are no moments."}}, "agreement_on_the_conductance_per_area": {"[0001]": {"range_across_methods_as_percent_of_their_mean": 59, "it_is": "above the bulk's in every method"}}, "inside_the_wire": {"about": "In r²SCAN. The shares of the conductance along [0001] weigh each state by its projections on the atoms' spheres, which favour d orbitals.", "a_bond_joins_atoms_of_the_ideal_cut_within_A": 2.67, "percent_of_the_bulk's_bonds_lost": 14, "mean_change_in_a_bond's_length_percent": -1.3, "widest_distance_across_between_nuclei_A": 12.4, "percent_of_atoms_that_lost_a_bond": 39, "percent_of_the_conductance_on_those": 68}, "structure_in_r²SCAN": {"repeat_A": [[2.8862, 0.0, 0.0]], "currents'_directions": {"[0001]": [1.0, 0.0, 0.0]}, "atoms_A": [["Ta", 0.0, 6.05, 10.353], ["N", 1.443, 6.05, 12.053], ["N", 1.443, 4.6, 9.492], ["N", 1.443, 7.499, 9.496], ["Ta", 0.0, 4.568, 12.889], ["Ta", 0.0, 3.124, 10.305], ["Ta", 0.0, 7.532, 12.892], ["Ta", 0.0, 8.977, 10.304], ["Ta", 0.0, 4.587, 7.797], ["N", 1.443, 3.102, 11.985], ["Ta", 0.0, 7.511, 7.802], ["N", 1.443, 8.996, 11.985], ["N", 1.443, 6.05, 6.95], ["N", 1.443, 4.472, 14.559], ["N", 1.443, 7.63, 14.563], ["N", 1.443, 1.68, 9.419], ["N", 1.443, 3.127, 6.952], ["N", 1.443, 10.418, 9.417], ["N", 1.443, 8.977, 6.958], ["Ta", 0.0, 1.563, 12.79], ["Ta", 0.004, 6.045, 15.677], ["Ta", 0.0, 10.538, 12.785], ["Ta", 0.0, 1.642, 7.738], ["Ta", 0.0, 10.46, 7.736], ["Ta", 0.0, 6.05, 5.218], ["Ta", 0.0, 2.968, 15.208], ["Ta", 0.0, 0.279, 10.29], ["Ta", 0.0, 9.137, 15.206], ["N", 1.443, 1.71, 14.391], ["N", 1.443, 0.298, 11.803], ["Ta", 0.0, 11.823, 10.287], ["Ta", 0.0, 3.234, 5.301], ["N", 1.443, 10.39, 14.389], ["Ta", 0.0, 8.864, 5.315], ["N", 1.443, 11.801, 11.802], ["N", 1.443, 4.568, 4.587], ["N", 1.443, 7.538, 4.605], ["N", 1.446, 6.043, 16.9]], "their_moments_muB": [0.0, 0.0, 0.0, 0.0, 0.0, 0.0, 0.0, 0.0, 0.0, 0.0, 0.0, 0.0, 0.0, 0.0, 0.0, 0.0, 0.0, 0.0, 0.0, 0.0]}, "notes_on_the_results": {"doubts": ["A start with moments didn't settle or gave no result, so a lower magnetic state may be missed.", "It has moments in r²SCAN, unlike the bulk in these runs. r²SCAN tends to overestimate a metal's moments, so they may be too large or spurious."]}, "run_times": ["r²SCAN relaxation of a bulk crystal, in VASP, 2 runs (2 atoms): 12 to 44 s each on 16 vCPUs (AMD EPYC, Intel Xeon).", "r²SCAN bands of a bulk crystal, in VASP (2 atoms): 494 s on 16 vCPUs (AMD EPYC).", "PBEsol relaxation of a bulk crystal, in VASP, 2 runs (2 atoms): 13 to 15 s each on 16 vCPUs (Intel Xeon).", "PBEsol bands of a bulk crystal, in VASP (2 atoms): 133 s on 16 vCPUs (Intel Xeon).", "RPBE relaxation of a bulk crystal, in VASP, 2 runs (2 atoms): 20 to 30 s each on 16 vCPUs (AMD EPYC).", "RPBE bands of a bulk crystal, in VASP (2 atoms): 160 s on 16 vCPUs (AMD EPYC).", "PBEsol bands with spin–orbit coupling of a bulk crystal, in VASP (2 atoms): 772 s on 16 vCPUs (AMD EPYC).", "PBEsol relaxation of a wire, in VASP, 2 runs (38 atoms): 1,274 to 1,835 s each on 32 vCPUs (Intel Xeon).", "r²SCAN relaxation of a wire, in VASP, 2 runs (38 atoms): 3,261 to 18,924 s each on 32 vCPUs (AMD EPYC).", "r²SCAN single point of a wire, in VASP, 3 runs (38 atoms): 1,526 to 7,201 s each on 32 vCPUs (AMD EPYC).", "single point or bands in VASP, with no result: 34,337 s on 32 vCPUs (AMD EPYC).", "r²SCAN relaxation of a wire, in VASP, which ended unfinished, 2 runs (38 atoms): 7,042 to 14,787 s each on 32 vCPUs (AMD EPYC, Intel Xeon).", "r²SCAN bands of a wire, in VASP (38 atoms): 7,525 s on 32 vCPUs (AMD EPYC).", "r²SCAN single point of a bulk crystal, in VASP (2 atoms): 26 s on 16 vCPUs (AMD EPYC).", "PBEsol bands of a wire, in VASP (38 atoms): 4,506 s on 32 vCPUs (AMD EPYC).", "PBEsol single point of a wire, in VASP (38 atoms): 706 s on 32 vCPUs (Intel Xeon).", "PBEsol single point of a bulk crystal, in VASP (2 atoms): 10 s on 16 vCPUs (AMD EPYC).", "RPBE bands of a wire, in VASP (38 atoms): 3,939 s on 32 vCPUs (AMD EPYC).", "RPBE single point of a wire, in VASP (38 atoms): 1,403 s on 32 vCPUs (AMD EPYC).", "RPBE single point of a bulk crystal, in VASP (2 atoms): 18 s on 16 vCPUs (AMD EPYC)."]}